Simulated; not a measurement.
{"formula": "TiAsSe4", "space_group": "C2/m", "property": "orbital make-up of the electronic states", "method": {"name": "r²SCAN+rVV10, with Löwdin's projections of the states", "program": "our DFT code", "known_error": "In our tests on 61 crystals, our DFT code and VASP agreed within 0.05 eV on a centre and 1 point on a share nine times in ten, but another choice of orbitals often changes a share by 10 to 60% of itself, and typically moves a centre by 0.1 eV, or by 0.3 for an early metal's d and 0.7 for a metal's p."}, "notes": ["Our DFT code projects the states on free atoms' orbitals, made orthogonal by Löwdin's method, and our own script averages over energy, so counts and shares are approximate.", "A shell's centre is the mean energy of the middle 80% of its filled states, over all its element's atoms, and its marks are the means around their 10% and 90% points. Its count includes its share of the bonds, so a formally empty shell has one too.", "Energies are from the Fermi level, and states are counted down to −17 eV. A shell may have gaps between its marks, so its centre is a mean and needn't be a level. Weight in a distant band can pull a mark far out, and the centre too.", "Densities of states are of both spins, and are converged to about 5%, except beside narrow peaks and in dips. Those at the Fermi level are averaged over about 0.1 eV, so beside a steep edge they take in its tail.", "The rest of the states lies in shells that aren't named, such as most elements' outer s, or in no orbital, as between the atoms. Most metals' empty p shells aren't projected on, so their neighbours' counts and shares take in part of that weight.", "These states are calculated without spin–orbit coupling, which would split Se 4p."], "structure": {"cell": {"a": 13.733, "b": 3.512, "c": 6.466, "beta": 118.11}, "sites": [["Ti", "2a", 0, 0, 0], ["As", "2d", 0, 0.5, 0.5], ["Se", "4i", 0.1258, 0, 0.4461], ["Se", "4i", 0.3768, 0, 0.0445]], "relaxed_in": "r²SCAN+rVV10", "starting_structure": "a calculated one from the Alexandria database"}, "values": {"filled_shells": {"Ti 3d": {"electrons_per_atom": 2.6, "centre_eV": -2.37, "lower_mark_eV": null, "upper_mark_eV": -0.7}, "As 4s": {"electrons_per_atom": 1.8, "centre_eV": -10.87, "lower_mark_eV": -15.0, "upper_mark_eV": -3.6}, "As 4p": {"electrons_per_atom": 2.8, "centre_eV": null, "lower_mark_eV": null, "upper_mark_eV": -2.3}, "Se 4p": {"electrons_per_atom": 4.4, "centre_eV": -2.53, "lower_mark_eV": -5.1, "upper_mark_eV": -0.7}}, "states_at_the_fermi_level_per_eV_per_atom": 0.46, "mean_states_per_eV_per_atom_in_ranges_from_the_fermi_level": {"−1.5 to 0 eV": 0.66, "−0.3 to 0 eV": 0.42, "0 to 0.3 eV": 0.43, "0 to 1.5 eV": 0.37}, "shares_at_the_fermi_level_percent": {"Se 4p": 69, "Ti 3d": 18, "As 4s": 9, "As 4p": 2, "the rest": 2}, "states_at_the_fermi_level_per_eV_per_atom_of_its_element": {"Ti 3d": 0.49, "As 4s": 0.24, "As 4p": 0.061, "Se 4p": 0.48}}, "ground_state": {"method": "r²SCAN+rVV10", "program": "our DFT code", "energy_above_hull_meV_per_atom": 73, "magnetic_order": "none"}, "notes_on_the_results": {"notes": ["Part of As 4p lies far down, among the s bands, which pull its lower mark down to −13.0 eV, and can pull its centre too, which comes out at −5.22 eV, so neither is given as a value.", "Part of Ti 3d lies far down, among the s bands, which pull its lower mark down to −6.9 eV, so that isn't given as a value.", "Within 1.5 eV of the Fermi level the density of states, per eV and atom and averaged over about 0.1 eV, is highest (0.88) at +1.25 eV. Within 1.5 eV of the Fermi level it is lowest (0.052) at +0.65 eV."]}, "run_times": {"this_property": ["Our DFT code, r²SCAN+rVV10 single point with density of states (6 atoms, 726 k-points, 4,332-point k-mesh for the density of states): 39 s on 16 vCPUs (AMD EPYC)."]}}